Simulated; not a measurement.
{"formula": "ZnO", "space_group": "P3m1", "property": "elastic stiffness", "method": {"name": "r²SCAN, from the stresses under strains of about 1% with the atoms relaxed, at 0 K", "program": "dft", "known_error": "In our tests of r²SCAN on semiconductors and insulators without moments, the bulk modulus was typically 6% from the measured one (167 crystals), and the shear modulus 4%, mostly too high (57)."}, "notes": ["The constants are the independent ones, in Voigt's notation, with x along a and y in the plane of a and b.", "The first three moduli are a polycrystal's, as Hill's means of Reuss's and Voigt's bounds, and they give the sound speeds and the Debye temperature. The hydrostatic bulk modulus is a single crystal's, in the limit of zero pressure. The minimum conductivity is Cahill's estimate of what vibrations alone would carry in the same solid fully disordered, at high temperature, and isn't the crystal's.", "An elastically stable crystal can still have unstable vibrations.", "The remaining notes are on the crystal's structure and ground state.", "The gap of an oxide of Zn, Cd, In or tetravalent Sn in r²SCAN is often half the real one."], "caution": "The crystal's structure or ground state is in some doubt; see the notes after the results.", "values": {"bulk_modulus_GPa": 150, "shear_modulus_GPa": 41.4, "young_modulus_GPa": 114, "poisson_ratio": 0.37, "elastically_stable": true, "elastic_constants_GPa": {"C11": 215, "C12": 128, "C13": 108, "C33": 233, "C44": 36.3, "C14": -13.7}, "density_g_per_cm3": 5.73, "hydrostatic_bulk_modulus_GPa": 150, "bulk_modulus_bounds_GPa": [150, 150], "shear_modulus_bounds_GPa": [38.3, 44.5], "universal_anisotropy_index": 0.81, "bulk_over_shear_modulus": 3.62, "young_moduli_along_x_y_z_GPa": [117, 117, 165], "linear_compressibilities_along_x_y_z_per_TPa": [2.21, 2.21, 2.24], "longitudinal_sound_speed_km_per_s": 5.99, "transverse_sound_speed_km_per_s": 2.69, "mean_sound_speed_km_per_s": 3.03, "debye_temperature_K": 397, "minimum_lattice_thermal_conductivity_W_per_m_K": 1.2}, "measured": ["Measured on ZnO (P63mc): Debye temperature 415 K.", "Measured on ZnO (wurtzite, P63mc): Debye temperature 416 K (calorimetric, low-temperature limit).", "Measured on ZnO (wurtzite, P63mc): Debye temperature 419.1 K (298 K, from elastic constants, Hill average of single-crystal elastic constants, ultrasonic pulse).", "Measured on ZnO (P63mc): Poisson's ratio 0.34.", "Measured on ZnO (wurtzite, P63mc): Poisson's ratio 0.35 (single crystal, average computed from measured stiffnesses).", "Measured on ZnO (zincite, P63mc): Poisson's ratio 0.357.", "Measured on ZnO (P63mc): Young's modulus 122 GPa (single crystal).", "Measured on ZnO (P63mc): Young's modulus 125 GPa (ceramic, approximate, extrapolated to zero porosity, ultrasonic velocity).", "Measured on ZnO (wurtzite, P63mc): Young's modulus 124 GPa (Voigt average from measured single-crystal stiffnesses).", "Measured on ZnO (P63mc): bulk modulus 144 GPa.", "Measured on ZnO (wurtzite, P63mc): bulk modulus 143.58 GPa (single crystal, 293 K, adiabatic, Hill average, ultrasonic pulse).", "Measured on ZnO (wurtzite, P63mc): bulk modulus 143 GPa.", "Measured on ZnO (P63mc): density 5.6 g/cm³ (pigment).", "Measured on ZnO (P63mc): density 5.606 g/cm³ (bulk).", "Measured on ZnO (phase not stated): density 5.68 g/cm³ (single crystal, hexagonal, class 6mm).", "Measured on ZnO (P63mc): longitudinal speed of sound 6340 m/s.", "Measured on ZnO (P63mc): longitudinal speed of sound 6350 m/s, or 6.35 km/s.", "Measured on ZnO (zincite, P63mc): longitudinal speed of sound 6.4 km/s.", "Measured on ZnO (P63mc): shear modulus 44.2 GPa.", "Measured on ZnO (P63mc): shear modulus 45.5 GPa (single crystal, 298 K).", "Measured on ZnO (P63mc): shear modulus 47 GPa.", "Measured on ZnO (P63mc): transverse speed of sound 2.84 km/s (Voigt-Reuss-Hill average of measured elastic constants).", "Measured on ZnO (P63mc): transverse speed of sound 2.84 km/s (293 K).", "Measured on ZnO (zincite, P63mc): transverse speed of sound 2.95 km/s."], "structure": {"cell": {"a": 3.225, "c": 13.102}, "sites": [["Zn", "1a", 0, 0, 0], ["Zn", "1a", 0, 0, 0.3995], ["Zn", "1b", "1/3", "2/3", 0.1998], ["Zn", "1b", "1/3", "2/3", 0.5996], ["Zn", "1c", "2/3", "1/3", 0.7998], ["O", "1a", 0, 0, 0.2491], ["O", "1a", 0, 0, 0.8492], ["O", "1b", "1/3", "2/3", 0.0494], ["O", "1b", "1/3", "2/3", 0.4488], ["O", "1c", "2/3", "1/3", 0.649]], "relaxed_in": "r²SCAN", "starting_structure": "a calculated one from the Open Quantum Materials Database"}, "ground_state": {"method": "r²SCAN", "program": "dft", "energy_above_hull_meV_per_atom": 6, "magnetic_order": "none"}, "notes_on_the_results": {"notes": ["The remaining notes are on the crystal's structure and ground state.", "The crystal lies 6 meV per atom above another structure of this formula, a measured one (COD 2300450) in space group P6_3mc."]}, "run_times": {"this_property": ["r²SCAN relaxation in a fixed cell for the elastic constants, 4 runs (10 atoms, 225 k-points): from 13 s (4 steps) to 14 s (5 steps) on 16 vCPUs (AMD EPYC), summing to 55 s.", "r²SCAN relaxation in a fixed cell for the elastic constants (10 atoms, 225 k-points, 1 step): 13 s on 4 vCPUs (AMD EPYC).", "Together these used 16 vCPU-minutes."]}}